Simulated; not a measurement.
{"formula": "ScPuO3", "space_group": "Pnma", "property": "effective masses", "method": {"name": "r²SCAN without spin–orbit coupling or phonons, as the bare bands' conductivity masses, averaged over each edge's carriers at 300 K", "program": "The DFT code and BoltzTraP2 26.3.1"}, "notes": ["A carrier's mass is the harmonic mean over directions.", "The distance to the next band is the least at one k-point, among the states within 0.1 eV of the edge.", "A density-of-states mass is that of one band with both spins which would hold as many carriers.", "The moments are held in their order, which a real crystal may have lost at 300 K. Another order, even of nearly the same energy, can halve or double a heavy mass.", "In reality an actinide's 5f bands are much changed by spin–orbit coupling and by correlation, which are left out, so the figures for any edge that is made of them are only a rough guide.", "Coordinates of k are in the reciprocal axes of the conventional cell.", "The remaining notes are on the crystal's structure and ground state.", "A partly filled 5f shell has several states in r²SCAN, and a calculation can end in one that is up to 0.1 eV per atom above the lowest, with another gap and another ranking of the magnetic orders.", "r²SCAN puts the filled 5f levels of plutonium too high and the empty ones too low, so the real gap may be much wider than r²SCAN's, as it was by 1.5 to 2 eV in our tests of three dioxides.", "r²SCAN can choose the wrong magnetic order, or give one to a crystal that really has none."], "caution": "Some of these results are doubtful; see the notes after them.", "structure": {"cell": {"a": 5.786, "b": 7.945, "c": 5.606}, "sites": [["Sc", "4a", 0, 0, 0], ["Pu", "4c", 0.0495, 0.25, 0.4918], ["O", "4c", 0.4616, 0.25, 0.6048], ["O", "8d", 0.1903, 0.551, 0.6891]], "relaxed_in": "r²SCAN", "starting_structure": "a calculated one from the Open Quantum Materials Database"}, "values": {"electron_mass_mₑ": 4.2, "electron_masses_by_direction_mₑ": {"along b": 2.5, "along a": 5.6, "along c": 6.6}, "electron_density_of_states_mass_mₑ": 2.4, "effective_density_of_conduction_states_at_300_K_per_cm3": 9.2e+19, "conduction_bottom_at": "Γ", "distance_to_the_next_conduction_band_of_its_spin_eV": 0.09, "distance_to_the_conduction_bottom_of_the_other_spin_eV": 1.09, "hole_mass_mₑ": 19, "hole_masses_by_direction_mₑ": {"along a": 11, "along c": 26, "along b": 35}, "hole_density_of_states_mass_mₑ": 13, "effective_density_of_valence_states_at_300_K_per_cm3": 1.1e+21, "valence_top_at": "near k = (0, 0, 0.29)", "distance_to_the_next_valence_band_of_its_spin_eV": 0.0, "distance_to_the_valence_top_of_the_other_spin_eV": "over 3"}, "ground_state": {"method": "r²SCAN", "program": "dft", "energy_above_hull_meV_per_atom": 10, "magnetic_order": "ferromagnetic", "kind_of_order_is_decided_in_this_method": false}, "notes_on_the_results": {"notes": ["Holes, whose edge lies at a point near k = (0, 0, 0.29): 10.7 mₑ along a, 26.2 along c and 34.7 along b, with a harmonic mean of 18.7. Their density-of-states mass, that of one band with both spins which would hold as many carriers as all their valleys do, is 12.6 mₑ. At the edge's own wavevector, the next band of its spin lies 0.06 eV lower. Among the states within 0.1 eV of the edge, that vertical distance falls to zero. The other spin's edge lies about 3.07 eV lower.", "The gap of these bands, 0.52 eV, is well under HSE06's, 2.96, so their edges may be other states than the real ones, or have other shapes.", "The remaining notes are on the crystal's structure and ground state.", "The ground state's moments on plutonium are the spins alone, without the orbital moments that spin–orbit coupling brings. The real moments on plutonium, and their order, may be quite different, or they may vanish.", "The magnetic order is undecided, since the lowest states are too close to rank with confidence.", "The gap depends on the order: in r²SCAN and on the same k-points, another state, with opposed spins and no net moment, has a gap that is 0.20 eV wider."], "on_the_method": {"known_error": "We have no test on magnets or on bands as narrow as its electrons' and holes', whose masses depend strongly on the functional, and whose real carriers often hop as small polarons."}}, "run_times": {"this_property": ["r²SCAN single point with band energies, 6 runs (20 atoms, 160 k-points, spin-polarised): from 62 s (bands at 192 k-points) to 2.9 min (bands at 320 k-points) on 16 vCPUs, summing to 9.5 min.", "BoltzTraP2, band interpolation and Boltzmann transport (20 atoms, 16 bands, 279 irreducible k-points): 10 s on 4 vCPUs (AMD EPYC).", "Together these used 2.5 vCPU-hours."]}}